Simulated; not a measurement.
{"material": "amorphous Si₇₈Al₂₂ oxynitride with 68% N", "nominal_atomic_percent": {"Al": 9.13, "N": 39.79, "O": 18.72, "Si": 32.36}, "how_its_cells_were_made": "The learned potential PET-MAD-S 1.6 cooled 6 melts of about 100 atoms (starting temperature 3900 to 4300 K) at 85 to 94 K/ps, with its pressure corrected to DFT's, to 45% of their starting temperature, and then to 300 K in a few ps. VASP, in r²SCAN+rVV10 without spin, then relaxed each glass's atoms and volume at 0 K. Springs kept the hot anions from pairing. So fast a quench leaves more disorder than a real glass has, and the composition may really crystallise or unmix.", "cell": "Number 1 of 6. One cell's values scatter about the glass's.", "atoms_in_the_cell": {"Al": 9, "N": 39, "O": 19, "Si": 32}, "structure": {"method": "A learned potential's quench, last relaxed in r²SCAN+rVV10 by our DFT code.", "cubic_cell_side_angstrom": 10.472, "positions_angstrom": {"Al": [[6.15, 10.46, 5.95], [1.36, 8.24, 1.11], [2.26, 7.15, 6.59], [0.61, 5.36, 0.27], [6.39, 2.09, 0.41], [0.13, 8.51, 4.19], [4.92, 4.05, 10.03], [3.34, 8.77, 8.8], [7.7, 5.78, 7.83]], "N": [[0.01, 2.28, 5.35], [10.3, 7.12, 0.72], [7.34, 9.47, 4.83], [2.01, 6.11, 1.67], [0.47, 9.52, 10.47], [8.22, 8.54, 0.08], [2.21, 9.27, 7.25], [8.06, 5.63, 1.87], [10.01, 8.17, 8.3], [10.33, 1.8, 0.09], [8.14, 4.2, 4.48], [1.59, 5.27, 9.23], [2.51, 1.09, 5.31], [0.03, 0.44, 7.88], [3.09, 8.21, 0.23], [2.93, 6.6, 4.9], [1.21, 1.45, 2.76], [6.84, 0.41, 10.38], [7.22, 6.18, 9.56], [4.05, 7.69, 2.47], [3.77, 0.15, 1.44], [8.5, 2.38, 6.71], [5.45, 1.47, 4.9], [9.01, 7.99, 3.41], [6.4, 5.14, 6.64], [9.4, 4.47, 10.31], [10.24, 5.59, 3.1], [9.57, 5.56, 7.58], [3.95, 3.76, 5.65], [5.94, 8.58, 0.91], [0.18, 3.12, 8.19], [1.62, 5.26, 6.58], [0.33, 8.09, 5.98], [3.4, 7.12, 8.04], [8.06, 1.48, 4.15], [8.2, 6.97, 6.04], [4.16, 5.64, 10.46], [4.81, 2.27, 10.02], [6.81, 0.4, 7.63]], "O": [[1.01, 3.9, 1.5], [1.99, 4.24, 3.95], [4.6, 9.87, 6.43], [1.41, 8.3, 2.98], [6.63, 3.93, 0.25], [2.64, 2.2, 0.78], [4.43, 10.21, 9.26], [6.7, 6.6, 4.18], [2.26, 0.72, 9.38], [6.22, 8.54, 8.73], [3.68, 2.35, 3.24], [9.38, 3.01, 2.43], [4.26, 4.51, 8.3], [8.03, 2.46, 9.17], [6.29, 2.2, 2.18], [8.07, 10.27, 2.25], [5.88, 2.78, 7.47], [3.0, 9.19, 4.56], [10.19, 10.29, 4.27]], "Si": [[1.32, 5.02, 2.72], [3.86, 2.19, 4.85], [0.27, 2.42, 1.64], [2.63, 4.94, 5.29], [2.96, 7.8, 3.74], [6.77, 7.75, 10.04], [3.48, 6.66, 1.12], [6.49, 1.8, 3.66], [9.79, 8.35, 10.02], [7.71, 7.85, 4.59], [0.96, 1.23, 4.43], [7.85, 5.06, 0.25], [10.17, 1.96, 7.06], [3.61, 1.13, 10.28], [6.09, 10.2, 8.98], [7.31, 5.54, 5.29], [5.1, 4.08, 6.92], [0.67, 0.53, 9.64], [3.23, 5.75, 8.97], [7.27, 2.0, 7.77], [7.32, 9.68, 0.95], [0.49, 9.29, 7.37], [8.9, 4.51, 2.93], [4.3, 8.98, 1.31], [8.47, 10.32, 3.83], [9.69, 7.11, 6.93], [0.63, 4.78, 7.87], [8.78, 2.68, 5.1], [9.34, 6.8, 2.17], [2.88, 1.44, 2.17], [9.58, 2.99, 9.55], [3.09, 10.01, 5.96]]}}, "density": {"method": "The volume that VASP's r²SCAN+rVV10 gave after the learned potential's quench.", "known_error": "It was 4% from the measured density (root mean square) in 45 oxide glasses and dense films.", "g_per_cm3": 2.88}, "thermal_conductivity": {"method": "Calculated by the harmonic theory of Allen and Feldman, in r²SCAN+rVV10 without spin, by our plane-wave PAW DFT code. That relaxed the cell's atoms again at its volume, to 0.003 eV/Å, and found its force constants by perturbation theory, at 500 eV and Γ. They were interpolated to 4×4×4 wavevectors, with the long-ranged forces of the Born charges. A mode's diffusivity sums its couplings to the others by the heat flux, and we gave that sum's delta function a Gaussian's standard deviation of 1.8 meV, which is four spacings of the lower half of the modes. The modes have Bose–Einstein statistics, and the structure is frozen at every temperature. Anharmonicity, the long free paths of sound waves, any electrons' heat and a film's interfaces are left out.", "known_error": "It usually reads low, and it failed its check on films. For about 55 bulk oxide glasses at room temperature, it gave a median 0.8 of the measured value, and 0.65 to 1.1 for eight in ten. About a quarter of those were measured as diffusivities, which we multiplied by our own heat capacities. For 19 oxide and nitride films the median was 0.8 too, but that range was 0.5 to 1.6, and it predicted the changes between one laboratory's films no better than assuming none. In–Zn and In–Ga–Zn oxides read 0.45 to 0.75, and no oxide of Hf or Zr could be checked. Other temperatures are nearly unchecked, and the cold values can be much lower still, as Si₃N₄'s was at 100 K.", "cautions": ["Some of these results are doubtful; see the notes after them."], "at_300_k_w_per_m_k": 1.3, "along_x_y_and_z_at_300_k_w_per_m_k": [1.16, 1.42, 1.31], "by_temperature_w_per_m_k": {"100 K": 0.49, "150 K": 0.783, "200 K": 1.01, "250 K": 1.17, "300 K": 1.3, "400 K": 1.47, "500 K": 1.57, "600 K": 1.64}, "notes_on_the_results": {"cautions": ["In this cell, halving or doubling the Gaussian changes the value at 100 K by 10%."]}}, "dielectric_response": {"method": "Perturbation theory in r²SCAN+rVV10 by our DFT code, on a shifted 2×2×2 mesh, with the ions' part from the harmonic modes at Γ. One soft mode can dominate that part in a cell.", "known_error": "These weren't themselves checked against measurements. In 356 oxide cells both constants were a median 2% above those of a method in VASP, whose static constant erred by about 25% against measured oxides. That one was 1.6 to 1.8 times too high for five of nine films with much La or Zr, and only 0.4 to 0.6 of the four highest measured constants, those of Nb₂O₅, SrTa₂O₆, LaLuO₃ and a bismuth borate.", "electronic_dielectric_constant": 3.51, "static_dielectric_constant": 7.74, "mean_born_charges_e": {"Al": 2.78, "N": -2.31, "O": -1.98, "Si": 3.2}}, "run_times": ["r²SCAN+rVV10 relaxation, perturbation theory with a field and Allen–Feldman sums in our DFT code (99 atoms): 352 s on 16 vCPUs (AMD EPYC)."]}